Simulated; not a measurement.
{"formula": "Ba2CeMg2Bi4", "space_group": "C2/m", "property": "Bader charges", "method": {"name": "r²SCAN+rVV10, with Bader's analysis of the density", "program": "our DFT code", "known_error": "In our tests on over 100 crystals, our DFT code's and VASP's mean charges of an element differed by 0.01 e in the median, and by about 0.3 e at most, in perchlorates, where our DFT code's match a calculation with all the electrons."}, "notes": ["Sites are numbered by element in the order of the structure's list, and are given only where an element's atoms differ by 0.05 e or more.", "A Bader charge is not an oxidation state: in a salt it's usually smaller, and in an alloy it also counts how the atoms share the space.", "Our own script averages the atoms' charges, and gives any maximum of the density on a bond between two like atoms of a non-metal or metalloid to those atoms.", "Electrons between the atoms, as in an electride, count as an atom's unless the density has a maximum there.", "The values leave out spin–orbit coupling.", "The remaining notes are on the crystal's structure and ground state.", "r²SCAN leaves the 4f electron of trivalent Ce at the Fermi level, which can make an insulator a metal. A partly filled 4f shell has several states in r²SCAN, and a calculation can end in one that is up to 0.1 eV per atom above the lowest.", "r²SCAN+rVV10 can give a metal moments that are too large, or that the real one lacks, and can choose the wrong order."], "caution": "The crystal's structure or ground state is in some doubt; see the notes after the results.", "values": {"mean_charges_e": {"Ba": 1.29, "Ce": 1.46, "Mg": 1.48, "Bi": -1.75}, "charges_of_unlike_sites_e": {"Bi1": -2.01, "Bi2": -1.49}, "mean_basin_volumes_Å3": {"Ba": 30.3, "Ce": 24.5, "Mg": 8.3, "Bi": 52.5}}, "structure": {"cell": {"a": 17.279, "b": 4.915, "c": 7.793, "beta": 109.65}, "sites": [["Ba", "4i", 0.1368, 0, 0.5849], ["Ce", "2a", 0, 0, 0], ["Mg", "4i", 0.3296, 0, 0.0117], ["Bi", "4i", 0.2051, 0, 0.2014], ["Bi", "4i", 0.4976, 0, 0.2774]], "relaxed_in": "r²SCAN+rVV10", "starting_structure": "a calculated one from the Alexandria database"}, "ground_state": {"method": "r²SCAN+rVV10", "program": "our DFT code", "energy_above_hull_meV_per_atom": 10, "magnetic_order": "antiferromagnetic", "kind_of_order_is_decided_in_this_method": false}, "notes_on_the_results": {"notes": ["The remaining notes are on the crystal's structure and ground state.", "The magnetic order is undecided, since the lowest states are too close to rank with confidence."]}, "run_times": {"this_property": ["Our DFT code, r²SCAN+rVV10 single point with Bader charges (18 atoms, 150 k-points, spin-polarised): 8.1 min on 16 vCPUs (Intel Xeon)."]}}